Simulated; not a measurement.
{"formula": "Y2Mn5B4", "space_group": "Fmmm", "property": "magnetic ground state among collinear orders", "method": {"name": "r²SCAN", "program": "dft", "known_error": "On metals of V to Ni other than oxides and halides in our tests, it told rightly whether a magnet has a net moment or is an antiferromagnet in 82 of 96, made strong magnets' net moments 14% too large on average, and gave moments to 13 of 22 that have no magnetic order. Its competing phases and elements may have used any of our builds. Put on one zero, their energies agreed within 0.13 meV per atom in nine of ten, but about one magnetic run in fifty ended in another state."}, "notes": ["The moments are spins alone, and a site's is that within a sphere whose radius is about 0.4 of its atom's shortest bond.", "A label such as Mn1 counts that element's sites, in the structure's order.", "Moments that are too large can reverse the polarisation's sign, as they do in iron.", "In our tests r²SCAN made most magnetic metals' net moments too large, a few by over half. A weak moment can be several times too large, and even a large one may not be real."], "caution": "Some of these results are doubtful; see the notes after them.", "values": {"magnetic_order": "ferromagnetic", "kind_of_order_is_decided_in_this_method": true, "net_moment_μB_per_formula_unit": 10.23, "magnetisation_T": 0.86, "site_moments_μB": {"Y": -0.14, "Mn1": 2.58, "Mn2": 2.36, "Mn3": 1.73, "B": -0.18}, "spin_polarisation_at_fermi_level_percent": -17, "list_of_orders": [{"order": "parallel spins", "energy_meV_per_magnetic_atom": 0}, {"order": "spins opposed in none of the Mn2–Mn2 pairs at 2.60 Å, none of the Mn2–Mn3 pairs at 2.75 Å, half of the Mn1–Mn2 pairs at 2.76 Å and all of the Mn2–Mn2 pairs at 4.86 Å", "energy_meV_per_magnetic_atom": 46}, {"order": "spins opposed in none of the Mn2–Mn2 pairs at 2.60 Å, none of the Mn2–Mn3 pairs at 2.75 Å, all of the Mn1–Mn2 pairs at 2.76 Å and none of the Mn2–Mn2 pairs at 4.86 Å", "energy_meV_per_magnetic_atom": 74}, {"order": "spins opposed in all of the Mn2–Mn2 pairs at 2.60 Å, all of the Mn2–Mn3 pairs at 2.75 Å, half of the Mn1–Mn2 pairs at 2.76 Å and none of the Mn2–Mn2 pairs at 4.86 Å", "energy_meV_per_magnetic_atom": 95}]}, "structure": {"cell": {"a": 5.199, "b": 9.719, "c": 10.984}, "sites": [["Y", "8i", 0, 0, 0.351], ["Mn", "4a", 0, 0, 0], ["Mn", "8e", 0.25, 0.25, 0], ["Mn", "8f", 0.25, 0.25, 0.25], ["B", "16m", 0, 0.156, 0.1352]], "relaxed_in": "r²SCAN", "starting_structure": "a calculated one from the Open Quantum Materials Database"}, "ground_state": {"method": "r²SCAN", "program": "dft", "energy_above_hull_meV_per_atom": 89}, "notes_on_the_results": {"notes": ["By their coarse meshes of k-points, the list's energies can be several meV off.", "The polarisation is averaged over about 0.1 eV, and is negative since it favours the minority spin.", "This is the lowest state found from 20 collinear starts. The list's distances and energies, per Mn, are from rougher runs with fewer k-points, on the structure relaxed from parallel spins. With the two compared states relaxed and with the full k-points, the best other state lies 41 meV per Mn higher. The list leaves out further states, from +80 up."]}}